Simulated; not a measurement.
{"material": "amorphous Y₂O₃", "defect": "Bi in place of Y", "method": "These results are calculated by density functional theory, in the hybrid HSE06 unless a key names another functional. The film is modelled by 6 periodic cells, with no surface, which were chosen from 12 for a low energy and a wide gap. First the learned potential PET-MAD-S 1.6 quenched them from the melt at about 600 K/ps, with springs to keep hot anions from pairing. r²SCAN then aged each by keeping whichever of over 100 local disturbances lowered it, and r²SCAN+rVV10 relaxed it to zero stress. Plain r²SCAN then relaxed its atoms once more. Each site is a random Y atom of a cell. The film only relaxes about the defect, and isn't melted or annealed with it, so an impurity that was there during growth may be bonded otherwise. Our plane-wave PAW DFT code relaxed each charge at fixed volume and spin, first in r²SCAN (500 eV) from distorted starts and from the neighbouring charges' structures, and then in HSE06 (450 eV) from the best of those, at the k-point (¼, ¼, ¼), with Γ too for the band edges. Spin–orbit coupling and zero-point motion are left out. Charged cells have Kumagai and Oba's correction, and vertical levels that of Gake et al., both in our own code, with the film's dielectric constants from perturbation theory in r²SCAN, at Γ in one to three of its cells.", "known_error": "In our tests, mostly on vacancies, H and main-group guests in oxides and nitrides, a site's thermodynamic level in HSE06 moved by 0.05 eV in VASP at the same structures (root mean square), by 0.2 in a cell four times as large, and by 0.2 with 60% more starts, which moved a mean of six sites by 0.1. Most hardly moved, and a few by 1 eV or more. Those starts moved HSE06's vertical levels by 0.4 eV, and formation energies in both HSE06 and r²SCAN by 0.2, apart from two sites in Si₃N₄. Where we compared them, HSE06's gaps of such cells lay from about 1.5 eV under measured ones (SiO₂ and AlN) to about 1 over (Nb₂O₅), so whether a level near an edge is in a real film's gap isn't settled.", "check_against_measurements": "In HSE06, eleven vertical levels in amorphous oxides were 0.9 eV from measured absorption, photoemission and detrapping energies (root mean square), which misses our bar of 0.6, though an absorption also has the attraction that these leave out. The error in a change was 1.2 eV, against 2.1 for predicting none. HSE06's thermodynamic levels in two silicate glasses failed against redox potentials in melts: under 80% of pairs were in order, and changes were worse than predicting none. A melt compensates each charge and these cells don't, and the errors follow the defect's charge, by about 1 eV for each unit.", "definitions": "A level is the Fermi level at which two relaxed charges are equal in energy, whatever barrier lies between them. A vertical level keeps the atoms of its first charge, and has no attraction between electron and hole. Each method's edges are its own highest filled and lowest empty levels of the same cell with nothing added. They can be tail states, and they and the film's own traps can lie on the miscoordinated atoms that a fast quench leaves. U is the level at which a charge gains an electron less that at which it loses one. It is given only at sites where every carrier is on or beside the defect, and the spin on the Bi changes in both steps with no bond between anions made or broken, so its mean needn't be the difference of the mean levels. A carrier counts as spread if under about half of it lies in a sphere of 15 atoms' volume. So small a cell can't hold a shallow, hydrogen-like state. A state with no unpaired electron is spin-restricted. Each method has its own state of each charge, which is the lowest that it found, except that one with a spread carrier has to be 0.7 eV lower to count, and one with a carrier trapped elsewhere 0.5 eV. Charges that weren't tried can be lower, as the film itself can trap further carriers. A bond is any contact within 0.45 Å of the covalent radii's sum that no third atom bridges at over 80°. Formation energies have the Fermi level at the method's own valence edge, and exchange atoms with rhombohedral Bi and hcp Y. They leave out what the glass itself gained, where undoing the defect shows a gain. If the Bi held all the change, its formal valence would be the charge plus 3. An atom's spin or share is that in its Voronoi cell.", "charges_tried": ["+2", "+1", "0", "−1"], "site": "3 of 6", "place_angstrom": [7.42, 4.87, 7.98], "bonds_of_the_Y_that_was_there_in_r2scan": "O at 2.20, O at 2.22, O at 2.22, O at 2.23, O at 2.52, O at 2.63 Å", "the_host_cells_atoms_by_number_of_bonds_in_r2scan": {"O": {"3": 8, "4": 50, "5": 5}, "Y": {"5": 8, "6": 29, "7": 5}}, "structure_before_relaxing_made_from_the_r2scan_host": {"lattice_angstrom": [[11.461, 0.265, 0.094], [0.265, 11.883, 0.125], [0.094, 0.125, 11.383]], "positions_angstrom": {"O1": [6.71, 1.31, 3.44], "O2": [4.58, 6.41, 10.09], "O3": [4.72, 5.18, 1.33], "O4": [3.62, 2.58, 8.12], "O5": [1.41, 2.02, 0.9], "O6": [9.84, 6.15, 3.15], "O7": [6.94, 0.76, 10.71], "O8": [3.59, 11.79, 5.67], "O9": [6.37, 10.37, 5.08], "O10": [2.15, 11.18, 8.25], "O11": [0.48, 10.54, 5.51], "O12": [2.15, 4.86, 11.24], "O13": [4.15, 1.92, 2.2], "O14": [1.6, 4.61, 2.91], "O15": [4.21, 11.12, 2.87], "O16": [2.88, 2.6, 5.21], "O17": [5.67, 2.54, 5.7], "O18": [8.7, 9.06, 3.64], "O19": [7.42, 6.36, 9.62], "O20": [11.04, 9.71, 8.73], "O21": [11.28, 8.02, 6.42], "O22": [7.31, 3.06, 0.83], "O23": [10.63, 5.05, 0.71], "O24": [3.86, 7.91, 2.62], "O25": [1.41, 9.98, 10.68], "O26": [9.98, 2.4, 0.68], "O27": [8.78, 3.75, 6.61], "O28": [8.49, 0.6, 5.7], "O29": [8.32, 6.71, 6.5], "O30": [1.1, 4.23, 8.65], "O31": [-0.27, 1.74, 9.38], "O32": [0.36, 8.18, 3.08], "O33": [2.91, 9.12, 5.62], "O34": [4.68, 5.31, 4.42], "O35": [1.42, 7.47, 0.61], "O36": [7.16, 11.08, 1.8], "O37": [1.02, 0.93, 3.74], "O38": [6.87, 3.22, 9.31], "O39": [7.2, 8.75, 0.53], "O40": [5.21, 5.1, 7.82], "O41": [10.17, 2.69, 3.69], "O42": [10.24, 11.42, 3.48], "O43": [10.7, 6.84, 9.01], "O44": [4.76, 9.11, 8.6], "O45": [5.89, 11.78, 7.91], "O46": [9.0, 0.25, 9.08], "O47": [8.81, 9.64, 6.3], "O48": [10.35, 11.24, 0.39], "O49": [10.15, 7.96, 0.41], "O50": [6.57, 7.58, 3.22], "O51": [7.8, 4.4, 3.88], "O52": [0.31, 1.78, 6.39], "O53": [4.58, 9.03, 11.45], "O54": [4.51, 3.21, 10.85], "O55": [9.44, 4.22, 9.52], "O56": [1.48, 11.01, 1.97], "O57": [2.05, 7.65, 8.48], "O58": [11.37, 4.82, 5.98], "O59": [4.24, 12.1, 10.81], "O60": [2.87, 5.96, 6.44], "O61": [7.75, 5.72, 1.06], "O62": [5.25, 7.91, 6.1], "O63": [7.92, 9.5, 9.15], "Y64": [11.04, 1.03, 2.0], "Y65": [9.46, 8.31, 7.87], "Y66": [5.46, 9.4, 2.04], "Y67": [8.03, 11.24, 3.84], "Y68": [7.23, 8.31, 5.23], "Y69": [8.01, 11.31, 7.62], "Y70": [7.66, 2.53, 5.04], "Y71": [4.81, 10.2, 6.58], "Y72": [10.77, 3.45, 7.81], "Y73": [10.59, 9.27, 4.7], "Y74": [9.08, 3.98, 2.0], "Y75": [9.42, 5.37, 5.15], "Y76": [1.3, 9.39, 7.14], "Y77": [3.5, 6.97, 0.63], "Y78": [10.61, 0.78, 5.13], "Y79": [6.14, 5.49, 2.93], "Y80": [0.55, 7.94, 10.06], "Y81": [0.34, 3.37, 10.84], "Y82": [11.73, 9.68, 1.36], "Y83": [3.05, 3.69, 1.46], "Y84": [4.22, 4.07, 6.13], "Y85": [2.85, 0.4, 1.17], "Y86": [11.43, 11.69, 9.73], "Y87": [4.18, 7.09, 7.9], "Y88": [8.35, 10.78, 11.15], "Y89": [3.31, 4.37, 9.44], "Y90": [0.86, 6.01, 7.26], "Y91": [8.53, 7.68, 1.98], "Y92": [6.23, 4.71, 11.03], "Y93": [2.33, 1.22, 7.0], "Y94": [0.31, 6.13, 2.0], "Y95": [6.3, 8.26, 10.08], "Y96": [3.45, 10.3, 9.93], "Y97": [6.14, 1.29, 1.32], "Y98": [5.28, 1.55, 9.31], "Y99": [0.92, 3.1, 4.39], "Y100": [3.65, 7.23, 4.65], "Y101": [4.55, 1.22, 4.29], "Y102": [9.39, 6.13, 10.63], "Y103": [8.68, 2.21, 10.31], "Y104": [2.3, 10.75, 4.1], "Bi105": [7.42, 4.87, 7.98]}}, "gap_in_hse06_ev": 5.29, "gap_in_r2scan_ev": 4.3, "levels": [{"charges": "+2/+1", "above_valence_edge_in_hse06_ev": 1.62, "below_conduction_edge_in_hse06_ev": 3.67, "above_valence_edge_in_r2scan_ev": 0.79}, {"charges": "+1/0", "above_valence_edge_in_hse06_ev": 0.99, "below_conduction_edge_in_hse06_ev": 4.3, "above_valence_edge_in_r2scan_ev": 0.34}, {"charges": "0/−1", "above_valence_edge_in_hse06_ev": 4.01, "below_conduction_edge_in_hse06_ev": 1.28, "above_valence_edge_in_r2scan_ev": 3.23}, {"charges": "+2/0", "above_valence_edge_in_hse06_ev": 1.31, "below_conduction_edge_in_hse06_ev": 3.99, "above_valence_edge_in_r2scan_ev": 0.57}], "vertical_levels": [{"from_charge": "+2", "to_charge": "+1", "above_valence_edge_in_hse06_ev": 3.17, "below_conduction_edge_in_hse06_ev": 2.12}, {"from_charge": "+1", "to_charge": "+2", "above_valence_edge_in_hse06_ev": 0.06, "below_conduction_edge_in_hse06_ev": 5.24}, {"from_charge": "+1", "to_charge": "0", "above_valence_edge_in_hse06_ev": 2.19, "below_conduction_edge_in_hse06_ev": 3.1}, {"from_charge": "0", "to_charge": "+1", "above_valence_edge_in_hse06_ev": -0.01, "below_conduction_edge_in_hse06_ev": 5.3, "notes_on_hse06": ["Here it lies within the valence band."]}, {"from_charge": "0", "to_charge": "−1", "above_valence_edge_in_hse06_ev": 5.48, "below_conduction_edge_in_hse06_ev": -0.19, "notes_on_hse06": ["Here it lies within the conduction band."]}, {"from_charge": "−1", "to_charge": "0", "above_valence_edge_in_hse06_ev": 2.52, "below_conduction_edge_in_hse06_ev": 2.77}], "u_by_charge_in_hse06_ev": {"+1": -0.63, "0": 3.02}, "states_in_hse06": [{"charge": "+2", "unpaired_electrons": 0, "lowest_of_the_charges_tried_at_fermi_levels": "below 1.31 eV", "formation_energy_in_r2scan_ev": 5.1, "correction_included_in_hse06_ev": 0.41, "bonds_of_the_added_Bi": "O at 2.03, O at 2.07, O at 2.11, O at 2.12, O at 2.22, O at 2.25 Å", "unpaired_electrons_tried_in_either_method": [0], "starts": {"HSE06": 1, "r²SCAN": 12}, "largest_force_ev_per_angstrom": 0.02, "relaxed_positions_of_atoms_that_moved_over_0.15_angstrom": {"O2": [4.52, 6.18, 9.97], "O24": [3.97, 7.73, 2.59], "O27": [8.66, 3.73, 6.72], "O29": [8.36, 6.53, 6.71], "O31": [-0.44, 1.8, 9.5], "O34": [4.53, 5.28, 4.36], "O37": [0.84, 1.01, 3.74], "O38": [6.87, 3.34, 9.21], "O40": [5.67, 5.25, 7.44], "O41": [10.01, 3.04, 4.07], "O51": [7.65, 4.46, 3.87], "O55": [9.3, 4.33, 9.38], "O60": [2.94, 5.86, 6.6], "Y75": [9.45, 5.21, 5.08], "Y79": [6.03, 5.6, 2.94], "Y89": [3.22, 4.3, 9.54], "Bi105": [7.59, 4.93, 8.03]}}, {"charge": "+1", "unpaired_electrons": 1, "carriers": "on or beside the defect", "formation_energy_in_r2scan_ev": 5.89, "correction_included_in_hse06_ev": 0.14, "bonds_of_the_added_Bi": "O at 2.10, O at 2.12, O at 2.18, O at 2.22, O at 2.58 Å", "atoms_with_most_spin": [{"atom": "O27", "spin": 0.26, "from_the_added_atom_angstrom": 2.2, "bonds": "Bi at 2.22, Y at 2.32, Y at 2.34, Y at 2.40 Å"}, {"atom": "Bi105", "spin": 0.19}, {"atom": "O40", "spin": 0.16, "from_the_added_atom_angstrom": 2.1, "bonds": "Bi at 2.12, Y at 2.24, Y at 2.29, Y at 2.85 Å"}, {"atom": "O19", "spin": 0.13, "from_the_added_atom_angstrom": 2.2, "bonds": "Bi at 2.18, Y at 2.27, Y at 2.30, Y at 2.48 Å"}], "unpaired_electrons_tried_in_either_method": [1], "starts": {"HSE06": 1, "r²SCAN": 14}, "largest_force_ev_per_angstrom": 0.029, "relaxed_positions_of_atoms_that_moved_over_0.15_angstrom": {"O40": [5.35, 5.13, 7.7]}}, {"charge": "0", "unpaired_electrons": 0, "carriers": "on or beside the defect", "lowest_of_the_charges_tried_at_fermi_levels": "above 1.31 eV and below 4.01 eV", "formation_energy_in_r2scan_ev": 6.23, "bonds_of_the_added_Bi": "O at 2.11, O at 2.21, O at 2.24, O at 2.44 Å", "unpaired_electrons_tried_in_either_method": [0, 2], "starts": {"HSE06": 1, "r²SCAN": 18}, "largest_force_ev_per_angstrom": 0.026, "relaxed_positions_of_atoms_that_moved_over_0.15_angstrom": {"O29": [8.49, 6.86, 6.33], "O40": [4.96, 5.03, 7.95], "O55": [9.59, 4.14, 9.62], "Bi105": [7.19, 4.83, 7.92]}}, {"charge": "−1", "unpaired_electrons": 1, "carriers": "on or beside the defect", "lowest_of_the_charges_tried_at_fermi_levels": "above 4.01 eV", "formation_energy_in_r2scan_ev": 9.46, "correction_included_in_hse06_ev": 0.02, "bonds_of_the_added_Bi": "O at 2.17, O at 2.27, O at 2.55 Å", "atoms_with_most_spin": [{"atom": "Bi105", "spin": 0.52}, {"atom": "O19", "spin": 0.1, "from_the_added_atom_angstrom": 2.6, "bonds": "Y at 2.20, Y at 2.21, Y at 2.37 Å"}], "unpaired_electrons_tried_in_either_method": [1], "starts": {"HSE06": 1, "r²SCAN": 15}, "largest_force_ev_per_angstrom": 0.013, "relaxed_positions_of_atoms_that_moved_over_0.15_angstrom": {"O2": [4.68, 6.69, 10.25], "O4": [3.57, 2.41, 8.16], "O9": [6.26, 10.28, 4.89], "O12": [2.02, 4.68, 11.17], "O17": [5.54, 2.45, 5.74], "O19": [7.41, 6.47, 9.75], "O24": [3.85, 8.09, 2.73], "O29": [8.54, 6.85, 6.27], "O30": [1.13, 4.28, 8.48], "O31": [0.19, 1.66, 9.23], "O32": [0.22, 8.12, 3.03], "O40": [4.76, 5.03, 8.13], "O46": [9.09, 0.39, 9.14], "O49": [10.19, 7.81, 0.4], "O53": [4.62, 9.2, 11.57], "O55": [9.73, 4.04, 9.67], "O62": [5.34, 7.89, 6.25], "Y66": [5.53, 9.5, 2.17], "Y70": [7.52, 2.53, 5.13], "Y77": [3.57, 7.15, 0.75], "Y89": [3.17, 4.17, 9.39], "Y92": [6.13, 4.87, 10.94], "Y100": [3.83, 7.27, 4.73], "Bi105": [7.26, 4.78, 7.71]}}]}